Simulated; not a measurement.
{"formula": "La3CuSnS7", "space_group": "P6_3", "property": "a calculation that gave no result", "of": {"calculation": "band gap's change with temperature"}, "method": {"name": "the non-adiabatic theory of Allen, Heine and Cardona, with r²SCAN's electrons and harmonic phonons from displaced atoms in a supercell", "program": "VASP 6.6.1, and our DFT code for the ground state and the response to a field"}, "notes": ["The remaining notes are on the crystal's structure and ground state.", "r²SCAN puts Cu's and Ag's filled d levels too high, so such a compound's gap is typically 0.6 to 1.1 eV too narrow, and can close."], "structure": {"cell": {"a": 10.334, "c": 6.137}, "sites": [["La", "6c", 0.1352, 0.3569, 0], ["Cu", "2a", 0, 0, 0.0492], ["Sn", "2b", "1/3", "2/3", 0.4246], ["S", "2b", "1/3", "2/3", 0.8091], ["S", "6c", 0.0917, 0.5743, 0.2602], ["S", "6c", 0.0962, 0.2489, 0.5345]], "relaxed_in": "r²SCAN", "starting_structure": "a calculated one from the Materials Project"}, "ground_state": {"method": "r²SCAN", "program": "our DFT code", "energy_above_hull_meV_per_atom": 0, "magnetic_order": "none"}, "notes_on_the_results": {"notes": ["In VASP's runs for the vibrations, its electrons didn't reach self-consistency within our tolerance and number of steps."]}, "run_times": {"this_calculation": ["Our DFT code, r²SCAN single point (24 atoms, 45 k-points): 33 s on 4 vCPUs (AMD EPYC).", "Our DFT code, r²SCAN single point, 7 runs (24 atoms, 96 k-points): 8 to 14 s each on 16 vCPUs (AMD EPYC), summing to 83 s.", "Our DFT code, r²SCAN DFPT permittivity and Born charges with their ground state (24 atoms, 45 k-points, further k-points of its own for the field's response): 89 s on 16 vCPUs (AMD EPYC).", "The learned potential PET-MAD, relaxation, and quasi-harmonic phonons in supercells (24-atom unit cell): 4.8 min on 4 vCPUs (AMD EPYC).", "Our DFT code, r²SCAN single point with band energies, 7 runs (24 atoms, 36 k-points): from 23 s to 30 s (both of those: bands at 35 k-points) on 16 vCPUs (AMD EPYC), summing to 3.0 min.", "The learned potential PET-OMat, relaxation, and quasi-harmonic phonons in supercells (24-atom unit cell): 4.0 min on 4 vCPUs (AMD EPYC)."]}}